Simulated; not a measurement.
{"material": "amorphous Ta₀.₆La₀.₄O₁.₈N₀.₂ on Si", "family": "amorphous insulators on silicon, germanium and other cubic channels", "design": {"channel": "Si", "host": "Ta", "guest": "La", "share": 0.4, "nitrogen": 0.1}, "what": "one cell of amorphous Ta₀.₆La₀.₄O₁.₈N₀.₂", "formula": "La13Ta19N6O58", "method": "Quenched from the melt with the learned potential PET-MAD, which also gave the vibrations, and relaxed with its cell in r²SCAN (our DFT code). The gap with vibrations is from one snapshot, so its difference from the gap at rest is noisy. A gap is at Γ. It passes over one filled level for every 20 anions, and up to as many empty ones that are spread over fewer than ten atoms. The optical permittivity is from r²SCAN in VASP.", "check_against_measurements": {"summary": "This method failed its check, against internal photoemission from one group on 12 channels and photoemission from seven groups on silicon. Between channels, a change in the insulator's conduction edge over the channel's valence edge was 0.68 eV off (root mean square), where 0.5 was allowed and predicting no change gives 0.70. A change of insulator was 0.69 eV off for electrons, against 0.64, and 0.87 for holes, against 0.92. Without silica, both were about twice as far off as predicting no change. Against internal photoemission, the conduction edges of insulators other than silica lay 0.5 eV too low on silicon, on average, and 0.5 eV too high on germanium. Barriers for holes were 0.7 eV too high on average, and Al₂O₃'s and HfO₂'s on silicon 0.9 to 2.3 eV too high. Nine of the alloy channels weren't compared, SiGe among them. The channel's gap, which the barrier for electrons subtracts, is unchecked, as are the density, the permittivity and the bonds.", "properties": {}}, "caveats": ["By our own rule, a cell is partly crystallised if its cations' strongest Bragg peak is over half a perfect crystal's. Glassy ones have 0.15 to 0.4 of it, and some lie between.", "The hybrid's gaps of these glasses can miss those of real films by about 2 eV either way. Silica's is 9.9 eV against a measured 8.9 (Afanas'ev and Stesmans, 2000)."], "quench_ps": 13.8, "partly_crystallised": false, "density_g_cm3": 7.141, "optical_permittivity_zz": 4.307, "gap_ev": {"r2scan": 3.777, "hse06": 4.726, "dielectric_dependent_pbe0": 5.332, "dielectric_dependent_pbe0_with_vibrations": 5.145}, "cations": {"La": {"anions_around": 7.692, "median_bond_angstrom": 2.528}, "Ta": {"anions_around": 5.368, "median_bond_angstrom": 1.957}}, "largest_force_left_ev_angstrom": 0.022, "structure_from_learned_potential": {"lattice_angstrom": [[11.37, 0.0, 0.0], [0.0, 11.37, 0.0], [0.0, 0.0, 11.37]], "sites_fractional": [["La", 0.6241, 0.7784, 0.9299], ["O", 0.8597, 0.6413, 0.6116], ["N", 0.1578, 0.6306, 0.9225], ["O", 0.4683, 0.6917, 0.3543], ["La", 0.5887, 0.0441, 0.5676], ["Ta", 0.6382, 0.6908, 0.2632], ["Ta", 0.4277, 0.5025, 0.3401], ["Ta", 0.8061, 0.7954, 0.589], ["O", 0.9959, 0.4302, 0.4585], ["O", 0.1697, 0.171, 0.7852], ["O", 0.1603, 0.1522, 0.0397], ["Ta", 0.8014, 0.0588, 0.0532], ["O", 0.3811, 0.5189, 0.9271], ["O", 0.9949, 0.2134, 0.4177], ["O", 0.7686, 0.6286, 0.8545], ["Ta", 0.3154, 0.7285, 0.2672], ["Ta", 0.6693, 0.5267, 0.7683], ["O", 0.6549, 0.8444, 0.6421], ["La", 0.5142, 0.6918, 0.5689], ["O", 0.7611, 0.9383, 0.9559], ["O", 0.1337, 0.874, 0.8797], ["O", 0.1237, 0.6175, 0.6231], ["O", 0.0071, 0.6541, 0.4063], ["O", 0.7925, 0.3439, 0.3294], ["O", 0.9587, 0.0847, 0.9888], ["La", 0.9724, 0.5846, 0.7842], ["O", 0.8891, 0.9978, 0.181], ["O", 0.4225, 0.0977, 0.1983], ["Ta", 0.3747, 0.3164, 0.517], ["La", 0.3224, 0.2563, 0.1317], ["La", 0.7886, 0.5237, 0.458], ["O", 0.5209, 0.9146, 0.0391], ["O", 0.9677, 0.2259, 0.177], ["O", 0.6653, 0.0825, 0.1626], ["La", 0.2905, 0.0176, 0.3751], ["La", 0.0435, 0.2986, 0.9492], ["O", 0.0977, 0.417, 0.7712], ["Ta", 0.2721, 0.5519, 0.037], ["O", 0.5469, 0.6392, 0.7825], ["N", 0.7599, 0.2243, 0.9751], ["La", 0.6003, 0.2252, 0.3196], ["O", 0.6414, 0.8548, 0.2609], ["O", 0.8908, 0.8471, 0.7174], ["O", 0.8028, 0.6502, 0.2396], ["O", 0.8726, 0.8888, 0.466], ["Ta", 0.659, 0.3522, 0.0242], ["Ta", 0.9165, 0.0617, 0.4482], ["O", 0.2132, 0.4118, 0.5381], ["O", 0.1877, 0.1387, 0.2541], ["N", 0.3941, 0.3356, 0.3453], ["O", 0.7594, 0.1096, 0.438], ["O", 0.9264, 0.2187, 0.786], ["Ta", 0.0664, 0.0748, 0.1539], ["O", 0.9439, 0.4863, 0.9683], ["Ta", 0.1218, 0.7734, 0.0051], ["La", 0.9754, 0.8133, 0.2831], ["O", 0.7505, 0.4655, 0.1002], ["N", 0.993, 0.4744, 0.2153], ["O", 0.3957, 0.8735, 0.2471], ["O", 0.3995, 0.8982, 0.5416], ["N", 0.3552, 0.5546, 0.1928], ["O", 0.5247, 0.245, 0.5264], ["O", 0.2572, 0.7335, 0.1016], ["O", 0.1034, 0.9125, 0.1246], ["O", 0.4244, 0.4953, 0.518], ["Ta", 0.9502, 0.3327, 0.3034], ["O", 0.1968, 0.4071, 0.0498], ["La", 0.0736, 0.2759, 0.6118], ["La", 0.0035, 0.0032, 0.7891], ["Ta", 0.5315, 0.9722, 0.1897], ["N", 0.6282, 0.3886, 0.8619], ["Ta", 0.3317, 0.1847, 0.7834], ["O", 0.2609, 0.5978, 0.3894], ["O", 0.9648, 0.0806, 0.5998], ["O", 0.814, 0.4169, 0.7211], ["Ta", 0.1191, 0.5564, 0.4737], ["O", 0.6886, 0.1607, 0.7127], ["O", 0.3975, 0.031, 0.746], ["Ta", 0.8977, 0.5543, 0.112], ["O", 0.5967, 0.6761, 0.1081], ["O", 0.194, 0.8112, 0.335], ["O", 0.6431, 0.5269, 0.6039], ["O", 0.525, 0.0414, 0.3806], ["O", 0.1642, 0.9375, 0.6386], ["O", 0.5404, 0.3093, 0.1256], ["La", 0.2813, 0.5264, 0.741], ["O", 0.698, 0.7083, 0.4501], ["O", 0.9748, 0.7114, 0.0754], ["Ta", 0.3111, 0.8964, 0.6779], ["O", 0.3687, 0.3271, 0.7058], ["O", 0.0372, 0.0021, 0.3426], ["O", 0.2798, 0.1785, 0.536], ["O", 0.3779, 0.214, 0.9293], ["O", 0.5959, 0.514, 0.3203], ["Ta", 0.7685, 0.2681, 0.7976], ["O", 0.3372, 0.7402, 0.7145]]}, "structure_after_r2scan": {"lattice_angstrom": [[11.297, -0.151, 0.202], [-0.151, 11.52, -0.06], [0.202, -0.06, 11.184]], "sites_fractional": [["La", 0.641, 0.778, 0.9316], ["O", 0.8213, 0.6318, 0.6398], ["N", 0.1675, 0.6322, 0.9154], ["O", 0.4643, 0.6964, 0.3556], ["La", 0.5797, 0.0399, 0.5697], ["Ta", 0.6399, 0.6976, 0.2663], ["Ta", 0.425, 0.5071, 0.34], ["Ta", 0.8061, 0.7916, 0.5942], ["O", 0.9857, 0.4268, 0.4623], ["O", 0.1618, 0.1665, 0.7864], ["O", 0.1665, 0.1555, 0.0393], ["Ta", 0.806, 0.0665, 0.0538], ["O", 0.3868, 0.5214, 0.9169], ["O", 0.9858, 0.211, 0.4165], ["O", 0.7772, 0.623, 0.8739], ["Ta", 0.3153, 0.7269, 0.2654], ["Ta", 0.6848, 0.5313, 0.7598], ["O", 0.6651, 0.8538, 0.6519], ["La", 0.513, 0.6923, 0.5757], ["O", 0.7741, 0.9474, 0.9504], ["O", 0.1709, 0.8747, 0.8558], ["O", 0.116, 0.6143, 0.6242], ["O", 0.9862, 0.6539, 0.4266], ["O", 0.7868, 0.3377, 0.3295], ["O", 0.9661, 0.0894, 0.9847], ["La", 0.974, 0.5845, 0.7917], ["O", 0.8948, 0.0088, 0.1839], ["O", 0.4379, 0.1056, 0.1866], ["Ta", 0.3631, 0.3158, 0.5121], ["La", 0.3259, 0.2561, 0.1315], ["La", 0.783, 0.5231, 0.4561], ["O", 0.5256, 0.9082, 0.0419], ["O", 0.9797, 0.2309, 0.1755], ["O", 0.6713, 0.0796, 0.167], ["La", 0.2675, 0.0024, 0.398], ["La", 0.0446, 0.2968, 0.9518], ["O", 0.0958, 0.4146, 0.772], ["Ta", 0.2775, 0.5541, 0.0314], ["O", 0.5695, 0.6493, 0.7783], ["N", 0.7651, 0.231, 0.9786], ["La", 0.5928, 0.2228, 0.3188], ["O", 0.6398, 0.8584, 0.2661], ["O", 0.9073, 0.8348, 0.7163], ["O", 0.8076, 0.6638, 0.2367], ["O", 0.8711, 0.8859, 0.4657], ["Ta", 0.6665, 0.3603, 0.0261], ["Ta", 0.912, 0.0575, 0.4484], ["O", 0.202, 0.4131, 0.5313], ["O", 0.1971, 0.1274, 0.2566], ["N", 0.3921, 0.3423, 0.3397], ["O", 0.7546, 0.1014, 0.444], ["O", 0.9237, 0.214, 0.7843], ["Ta", 0.0728, 0.0746, 0.1553], ["O", 0.9503, 0.4822, 0.9726], ["Ta", 0.1407, 0.7779, 0.9935], ["La", 0.9763, 0.8107, 0.2829], ["O", 0.7545, 0.4714, 0.111], ["N", 0.9887, 0.482, 0.2257], ["O", 0.3879, 0.878, 0.2538], ["O", 0.41, 0.8899, 0.5594], ["N", 0.3569, 0.563, 0.1899], ["O", 0.508, 0.2396, 0.5221], ["O", 0.2662, 0.7378, 0.0946], ["O", 0.1067, 0.9164, 0.1094], ["O", 0.4127, 0.4989, 0.5184], ["Ta", 0.947, 0.3336, 0.3051], ["O", 0.2018, 0.4101, 0.048], ["La", 0.0623, 0.2769, 0.6131], ["La", 0.0034, 0.0014, 0.7914], ["Ta", 0.5278, 0.9723, 0.1937], ["N", 0.6407, 0.397, 0.8626], ["Ta", 0.3256, 0.1828, 0.7798], ["O", 0.2531, 0.5989, 0.3876], ["O", 0.9636, 0.0725, 0.601], ["O", 0.8222, 0.4128, 0.7115], ["Ta", 0.1074, 0.5556, 0.4723], ["O", 0.6802, 0.1657, 0.7129], ["O", 0.3848, 0.0301, 0.7436], ["Ta", 0.9027, 0.5586, 0.1144], ["O", 0.6003, 0.6776, 0.111], ["O", 0.1827, 0.8005, 0.3307], ["O", 0.6315, 0.5097, 0.6007], ["O", 0.516, 0.0402, 0.3804], ["O", 0.1743, 0.9273, 0.6054], ["O", 0.5415, 0.3162, 0.1249], ["La", 0.2782, 0.5204, 0.7323], ["O", 0.6999, 0.7098, 0.4562], ["O", 0.9895, 0.7129, 0.0683], ["Ta", 0.2989, 0.8854, 0.6905], ["O", 0.3579, 0.3254, 0.6995], ["O", 0.0405, 0.9981, 0.3434], ["O", 0.2609, 0.1823, 0.5294], ["O", 0.3767, 0.2175, 0.9236], ["O", 0.5945, 0.5238, 0.3228], ["Ta", 0.768, 0.27, 0.7949], ["O", 0.3342, 0.728, 0.7082]]}, "run_times": ["r²SCAN and HSE06 on the channel's crystal in our DFT code (8 atoms): 26 s on 16 vCPUs (Intel Xeon).", "melt, quench and vibrations of the glass with PET-MAD, 6 runs (96 atoms): 1,421 to 2,317 s each on 4 vCPUs (AMD EPYC).", "r²SCAN relaxation of the glass in our DFT code, 6 runs (96 atoms): 282 to 469 s each on 16 vCPUs (AMD EPYC, Intel Xeon).", "levels of the glass in our DFT code, once with HSE06 and twice with dielectric-dependent PBE0, 6 runs (96 atoms): 213 to 388 s each on 16 vCPUs (AMD EPYC).", "melt and quench of the insulator on the channel with PET-MAD, 10 runs (208 atoms): 756 to 1,163 s each on 16 vCPUs (AMD EPYC).", "r²SCAN relaxation of the stack in our DFT code, 10 runs (208 atoms): 144 to 258 s each on 16 vCPUs (AMD EPYC, Intel Xeon)."]}